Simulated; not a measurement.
{"formula": "BiMnO(PO4)", "space_group": "P-1", "property": "magnetic ordering temperature, exchange couplings and magnons", "method": {"name": "r²SCAN+U (U = 1.7 eV on Mn) fit to collinear orders' energies, with a classical Monte Carlo", "program": "The DFT code and UppASD 6.0.2", "known_error": "On oxides and fluorides with a U it was mostly too low, and came within a quarter of the measured ordering temperature for 7 of 9 in our first test but only 1 of 11 in a second, where it gave 0.1 to 2 times the measured one, and it was far too high for a ferromagnetic iodide."}, "notes": ["These values belong to the calculated collinear order, which may well not be the real one, and another order would have others.", "The couplings are from the energies of collinear orders, with the relaxed crystal held. 22 runs were made, in cells of up to 32 atoms. The k-meshes have 24 to 48 points.", "The model leaves out anisotropy, which can hold a collinear order against a small gain.", "The Curie–Weiss temperature is much rougher than an ordering temperature, and can have the wrong sign where couplings compete.", "A coupling's neighbours are the number of such pairs that an atom of its first site has, on average.", "With the same couplings, quantum spins S would have mean-field and Curie–Weiss temperatures (S + 1)/S times as large as these classical ones.", "With a U the couplings and magnons may still be too strong. Classical spins order too low, which can hide that in the temperature.", "The values leave out spin–orbit coupling.", "The remaining notes are on the crystal's structure and ground state.", "In our tests on oxides of divalent Mn or Ni, the gap in r²SCAN with a U was mostly too narrow, by up to 1.8 eV.", "With spin–orbit coupling a gap in r²SCAN+U is usually too narrow, so it needn't be nearer the real one than the gap without.", "r²SCAN+U can choose the wrong magnetic order, or give one to a crystal that really has none."], "caution": "Some of these results are doubtful; see the notes after them.", "values": {"neel_temperature_K": null, "mean_field_temperature_K": null, "curie_weiss_temperature_K": -10, "model_keeps_the_order": false, "magnon_bandwidth_meV": null, "mean_spins_with_what_they_induce_μB": {"Mn": 5.0}, "chief_couplings": [{"pair": "Mn–Mn", "distance_Å": 3.48, "neighbours": 1, "spins": "opposed", "J_meV": -0.21}, {"pair": "Mn–Mn", "distance_Å": 4.46, "neighbours": 1, "spins": "parallel", "J_meV": 0.03}, {"pair": "Mn–Mn", "distance_Å": 5.0, "neighbours": 1, "spins": "opposed", "J_meV": 0.04}, {"pair": "Mn–Mn", "distance_Å": 5.32, "neighbours": 2, "spins": "parallel", "J_meV": -0.12}, {"pair": "Mn–Mn", "distance_Å": 5.67, "neighbours": 1, "spins": "opposed", "J_meV": -0.85}, {"pair": "Mn–Mn", "distance_Å": 6.02, "neighbours": 1, "spins": "opposed", "J_meV": -0.78}, {"pair": "Mn–Mn", "distance_Å": 6.75, "neighbours": 2, "spins": "opposed", "J_meV": -0.25}, {"pair": "Mn–Mn", "distance_Å": 6.79, "neighbours": 2, "spins": "opposed", "J_meV": -0.03}, {"pair": "Mn–Mn", "distance_Å": 7.27, "neighbours": 2, "spins": "opposed", "J_meV": -0.03}, {"pair": "Mn–Mn", "distance_Å": 7.49, "neighbours": 1, "spins": "parallel", "J_meV": -0.03}]}, "structure": {"cell": {"a": 5.322, "b": 6.748, "c": 6.792, "alpha": 110.26, "beta": 107.37, "gamma": 97.79}, "sites": [["Bi", "2i", 0.105, 0.2695, 0.047], ["Mn", "2i", 0.3298, 0.8718, 0.7085], ["P", "2i", 0.3349, 0.3247, 0.6212], ["O", "2i", 0.1063, 0.2815, 0.395], ["O", "2i", 0.2207, 0.176, 0.7219], ["O", "2i", 0.2626, 0.9998, 0.0451], ["O", "2i", 0.4057, 0.7285, 0.4106], ["O", "2i", 0.4048, 0.5695, 0.7833]], "relaxed_in": "r²SCAN+U (U = 1.7 eV on Mn)", "starting_structure": "a calculated one from the Open Quantum Materials Database"}, "ground_state": {"method": "r²SCAN+U", "program": "dft", "energy_above_hull_meV_per_atom": 0, "magnetic_order": "antiferromagnetic"}, "notes_on_the_results": {"notes": ["They are fitted to E = −Σ J e·e over pairs of unit vectors, so a positive J favours parallel spins. There are 11 couplings, out to 7.5 Å, which take in those of longer bonds. Of the couplings, 1 is too small to tell from none, and taken as none. The fit has no separate term for one bond within that reach, at 6.68 Å, so its coupling is either missing or taken in by others. The fit misses the energies by 0.02 meV per spin, where those energies span 2.5 meV per spin.", "All of one atom's couplings add up to: Mn +2.19 meV. In such a sum each counts as positive where it favours this order. In the model, parallel spins lie 2.4 meV per spin above this order, with the structure held.", "Cooled in UppASD, the model ends in another collinear order, 0.04 meV per spin below this order. That gain is 3.4% of the cooled state's energy. In that state the Mn–Mn pairs at 3.48 Å that are opposed in this order have a mean cosine of +1.00, and the Mn–Mn pairs at 5.32 Å that are parallel in this order have a mean cosine of −1.00.", "In a classical Monte Carlo (UppASD) the cooled state orders at 4.8 K, against 8.8 K in mean field. Since that state isn't the collinear order that was calculated, neither of its temperatures is given as a value."]}, "run_times": {"this_property": ["r²SCAN+U single point, 22 runs (spin-polarised): from 7 s (16 atoms, 48 k-points) to 22 s (32 atoms, 36 k-points) on 16 vCPUs, summing to 4.8 min.", "UppASD, classical Heisenberg Monte Carlo temperature scan with the model's ground state (4 spins and 28 couplings per cell, supercells of some thousands of spins): 24 s on 16 vCPUs (Intel Xeon).", "Together these used 82 vCPU-minutes."]}}